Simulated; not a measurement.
{"material": "amorphous Fe₆₄B₂₅Ge₁₁", "nominal_atomic_percent": {"B": 25.0, "Fe": 64.0, "Ge": 11.0}, "how_its_cells_were_made": "The learned potential PET-OMat-S 1.0 cooled 4 melts of about 100 atoms (starting temperature 2500 to 2700 K) at 68 to 76 K/ps, with its pressure corrected to DFT's, to 45% of their starting temperature, and then to 300 K in a few ps. VASP, in r²SCAN at one k-point, with collinear spin from a ferromagnetic start, then relaxed each glass's atoms and volume at 0 K. So fast a quench leaves more disorder than a real glass has, and the composition may really crystallise or unmix.", "cell": "Number 4 of 4. One cell's values scatter about the glass's.", "atoms_in_the_cell": {"B": 26, "Fe": 66, "Ge": 11}, "structure": {"method": "A learned potential's quench, relaxed in r²SCAN by VASP.", "cubic_cell_side_angstrom": 10.296, "positions_angstrom": {"B": [[0.05, 7.99, 0.48], [7.96, 9.63, 5.24], [1.64, 0.71, 6.14], [0.25, 4.42, 4.73], [3.29, 2.82, 4.42], [6.62, 7.06, 6.23], [1.08, 1.17, 9.92], [6.91, 2.13, 3.95], [1.39, 5.91, 2.26], [10.08, 9.73, 3.23], [6.63, 1.92, 2.16], [8.03, 7.96, 6.03], [10.23, 5.72, 5.93], [4.37, 9.6, 6.2], [3.03, 0.17, 7.14], [5.23, 7.85, 2.77], [2.42, 9.16, 8.31], [9.12, 7.66, 7.99], [4.94, 3.02, 7.71], [2.31, 8.15, 3.98], [3.23, 2.95, 2.57], [3.64, 4.37, 5.3], [1.41, 6.66, 6.38], [0.71, 8.7, 4.42], [10.12, 1.19, 3.48], [3.94, 0.24, 3.3]], "Fe": [[9.21, 3.88, 8.9], [4.89, 4.21, 9.4], [4.9, 1.96, 3.29], [0.08, 0.51, 1.42], [1.13, 2.37, 5.05], [3.1, 2.6, 6.84], [10.05, 0.14, 5.32], [9.03, 8.16, 4.02], [7.1, 2.91, 0.1], [1.75, 4.61, 6.35], [3.3, 9.01, 2.11], [5.17, 1.76, 9.44], [4.23, 8.65, 4.38], [4.44, 4.42, 3.37], [1.8, 0.09, 3.64], [10.27, 4.42, 2.65], [2.19, 8.7, 6.11], [5.21, 2.96, 5.52], [5.65, 5.86, 4.78], [0.22, 5.72, 8.0], [0.72, 8.01, 8.73], [7.05, 7.78, 8.27], [10.06, 7.81, 6.18], [5.13, 1.06, 7.13], [2.66, 6.83, 7.94], [6.41, 9.3, 6.59], [1.01, 2.55, 8.07], [4.44, 9.18, 8.28], [8.83, 2.4, 1.96], [0.69, 5.71, 0.14], [9.15, 9.34, 9.63], [9.06, 2.83, 4.28], [4.88, 7.72, 0.77], [4.23, 4.94, 7.16], [3.17, 6.41, 5.21], [9.31, 1.52, 9.71], [2.63, 4.47, 1.25], [2.13, 4.47, 3.77], [2.9, 1.03, 8.98], [8.77, 8.84, 1.73], [7.57, 0.61, 0.82], [1.21, 2.46, 2.63], [8.79, 9.6, 7.26], [6.63, 8.15, 4.34], [6.99, 3.0, 7.82], [8.88, 6.78, 9.8], [6.94, 4.01, 2.9], [5.76, 9.97, 2.33], [8.31, 5.98, 6.97], [1.0, 8.23, 2.3], [0.87, 6.54, 4.22], [0.79, 0.08, 7.95], [9.55, 3.82, 6.46], [5.79, 0.32, 4.71], [0.76, 3.11, 0.27], [3.44, 0.89, 5.18], [4.9, 3.0, 1.22], [1.69, 9.52, 0.1], [2.84, 1.26, 1.32], [8.69, 5.71, 4.44], [9.59, 6.6, 2.03], [8.12, 0.39, 3.42], [3.37, 6.63, 2.8], [7.1, 0.43, 8.62], [7.51, 1.37, 5.85], [4.75, 7.52, 6.56]], "Ge": [[7.28, 4.06, 5.57], [6.92, 8.7, 0.17], [2.37, 4.37, 8.93], [8.74, 4.62, 0.86], [4.92, 6.71, 8.88], [2.59, 7.19, 0.39], [7.09, 5.21, 8.96], [7.21, 6.72, 2.53], [9.23, 1.66, 7.35], [5.23, 5.42, 1.33], [4.4, 10.08, 0.22]]}}, "density": {"method": "The volume that VASP's r²SCAN gave after the learned potential's quench.", "known_error": "Against 31 measured amorphous metals it was 3% high on average, and its root-mean-square error in a change was 9%.", "g_per_cm3": 7.25}}